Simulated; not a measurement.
{"formula": "C7H5LaO7S", "space_group": "P-1", "property": "band gap under pressure", "method": {"name": "r²SCAN+rVV10, from cells of slightly less and more volume with the shape and atoms relaxed, at 0 K", "program": "dft", "known_error": "In our tests of r²SCAN on nine mostly stiff crystals without moments, the gap's dE/d ln V was on average 1.0 eV from the measured one and its dE/dP 7 meV per GPa, though a soft crystal's error per GPa can be many times that."}, "notes": ["The remaining notes are on the crystal's structure and ground state.", "The gap in r²SCAN+rVV10 is typically 20 to 30% too narrow, by our tests."], "caution": "Some of these results are doubtful; see the notes after them.", "values": {"gap_slope_with_pressure_meV_per_GPa": -16.7, "gap_slope_with_log_volume_eV": 0.58, "least_direct_gap_slope_with_log_volume_eV": 0.48, "hydrostatic_bulk_modulus_GPa": 34.5}, "structure": {"cell": {"a": 6.189, "b": 8.116, "c": 9.876, "alpha": 111.6, "beta": 93.8, "gamma": 93.27}, "sites": [["La", "2i", 0.2391, 0.3524, 0.044], ["H", "2i", 0.3184, 0.9284, 0.6044], ["H", "2i", 0.3267, 0.3293, 0.4507], ["H", "2i", 0.3262, 0.8132, 0.334], ["H", "2i", 0.31, 0.7901, 0.9344], ["H", "2i", 0.4067, 0.9283, 0.0837], ["C", "2i", 0.0042, 0.194, 0.4074], ["C", "2i", 0.0066, 0.6788, 0.2887], ["C", "2i", 0.1805, 0.8469, 0.533], ["C", "2i", 0.1818, 0.3562, 0.6478], ["C", "2i", 0.1835, 0.2966, 0.4967], ["C", "2i", 0.1849, 0.7834, 0.3831], ["C", "2i", 0.3836, 0.4485, 0.7389], ["O", "2i", 0.0214, 0.6112, 0.1457], ["O", "2i", 0.0732, 0.7401, 0.8303], ["O", "2i", 0.1321, 0.0453, 0.8457], ["O", "2i", 0.2359, 0.1045, 0.1839], ["O", "2i", 0.4245, 0.4255, 0.8603], ["O", "2i", 0.4378, 0.8202, 0.0058], ["O", "2i", 0.4821, 0.4598, 0.2987], ["S", "2i", 0.0097, 0.1198, 0.2184]], "relaxed_in": "r²SCAN+rVV10", "starting_structure": "a measured one from the Crystallography Open Database"}, "ground_state": {"method": "r²SCAN+rVV10", "program": "dft", "energy_above_hull_meV_per_atom": 159, "band_gap_eV": 3.42, "magnetic_order": "none"}, "notes_on_the_results": {"notes": ["With 2% less and more volume (steps of 0.02 in ln V), and the shape and atoms relaxed, the pressure changes by +0.71 and −0.67 GPa, which is a bulk modulus of 34.5 GPa. Each 1% of volume changes a by 0.42%, b by 0.57% and c by 0.19%, and the angles too.", "The r²SCAN+rVV10 gap changes by −11 meV when squeezed and by +12 meV when stretched, so dE/d ln V is 0.58 eV and dE/dP is −16.7 meV per GPa.", "The least direct gap changes by −9 meV when squeezed and by +10 meV when stretched, so its dE/d ln V is 0.48 eV and its dE/dP is −13.8 meV per GPa.", "A slope of under 1 eV in the volume is within the method's error, so even its sign is unsure."]}, "run_times": {"this_property": ["r²SCAN+rVV10 relaxation in a fixed cell, 11 runs (42 atoms, 96 k-points): from 31 s (4 steps) to 1.9 min (9 steps) on 16 vCPUs (AMD EPYC), summing to 13 min.", "r²SCAN+rVV10 single point with band energies, 3 runs (42 atoms, 24 k-points): from 16 s (bands at 55 k-points) to 22 s (bands at 82 k-points) on 16 vCPUs (AMD EPYC), summing to 55 s.", "Together these used 3.7 vCPU-hours."]}}